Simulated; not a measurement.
{"formula": "Ba3CaSi2", "space_group": "Ibam", "property": "point defect", "of": {"defect": "Ca vacancy"}, "method": {"name": "r²SCAN supercell at one k-point, searched from several starting structures in PBEsol, corrected for its size, and set against HSE06's band edges", "program": "VASP 6.6.1, with our DFT code for the band edges and the permittivity, and pydefect 0.10.1 for the correction"}, "notes": ["Charges from +4 to −2 were calculated, in a supercell of 48 atoms whose images lie 10.6 Å apart. There, at one mean-value k-point, away from Γ, VASP relaxed 22 defect structures with PBEsol, and then, with r²SCAN, the best at each charge that the defect held. A relaxation stops, often at its first step in the second functional, once it is predicted to gain under 4 meV more in the first or 8 meV in the second, and that gain is counted. One that runs out of steps may have up to 50 meV left. The size correction (after Kumagai and Oba) uses a static permittivity of 21 to 63 by axis, from our DFT code's perturbation theory with r²SCAN. That functional gives this crystal a direct gap of only 0.15 eV, so the permittivity is a rough one, from a coarse k-mesh that avoids the points of high symmetry."], "caution": "Some of these results are doubtful; see the notes after them.", "structure": {"cell": {"a": 7.693, "b": 16.066, "c": 7.276}, "sites": [["Ba", "4a", 0, 0, 0.25], ["Ba", "8j", 0.204, 0.313, 0], ["Ca", "4b", 0.5, 0, 0.25], ["Si", "8j", 0.2225, 0.6131, 0]], "relaxed_in": "r²SCAN", "starting_structure": "a calculated one from the Alexandria database"}, "values": {"host_band_gap_eV": 0.34, "stable_charges": [3, -2], "further_charges_may_be_stable": true, "transition_levels": [{"charges": "+3/-2", "above_valence_band_eV": 0.09, "below_conduction_band_eV": 0.25}], "formation_energy_with_fermi_level_at_valence_band_top_eV": {"+4": 1.81, "+3": 1.58, "+2": 1.69, "+1": 1.98, "-2": 2.03}, "formation_energy_with_fermi_level_in_mid_gap_eV": 1.69, "growth_for_these_energies": {"favours_the_defect": "most", "chemical_potentials_from_elements_at_0_K_eV": {"Ca": -0.53}, "in_equilibrium_with": ["the phases into which the crystal would decompose, in its place", "solid Ba₂Si from the Materials Project", "solid BaCaSi from the Materials Project", "solid Ba₃Si₂ (structure by analogy)"]}, "opposite_growth": {"chemical_potentials_from_elements_at_0_K_eV": {"Ca": -0.26}, "in_equilibrium_with": ["the phases into which the crystal would decompose, in its place", "elemental Ba", "solid Ba₂Si from the Materials Project", "solid BaCaSi from the Materials Project"], "adds_to_formation_energy_eV": 0.27}, "unpaired_electrons": {"+3": 1, "-2": 0}}, "ground_state": {"method": "r²SCAN", "program": "our DFT code", "energy_above_hull_meV_per_atom": 44, "magnetic_order": "none"}, "notes_on_the_results": {"notes": ["Aligned by the mean electrostatic potential, HSE06's valence-band top lies 0.18 eV below r²SCAN's, and its conduction-band bottom 0.03 eV above r²SCAN's, whose gap is 0.13 eV with the supercell's settings. Unless it is said below, a deep level stays put while those edges move, so its depth changes by that edge's shift.", "The level (+3/−2) takes more than one electron at once (negative U), and there the charge +2 lies 0.02 eV higher, +1 lies 0.22 eV higher, 0 lies 0.16 eV higher by a hydrogen-like estimate and −1 lies 0.07 eV higher by a hydrogen-like estimate.", "At a charge of −2, its 4 nearest Si (at first 3.09 Å away) move about 0.2 Å outwards, and its 2 nearest Ca (at first 3.64 Å away) move about 0.1 Å inwards. At a charge of +3, with one unpaired electron and 60% of the atoms' spin on four Ba and one Si, one Si atom nearby moves 3.3 Å, into the empty site, and then has 3 Si at 2.53 to 2.56 Å.", "At a charge of 0 it or the atoms near it can rearrange, but the best such structure that was found misses being stable by 0.60 eV where it comes nearest: one Si atom nearby moves 3.4 Å, into the empty site, and then has 2 Si at 2.49 to 2.53 Å.", "These energies put the crystal 44 meV per atom above its competing phases of other formulas, so it is taken as level with them, which narrows the chemical potentials' range or fixes them.", "At a charge of 0 or above, the vacancy's holes can bond the anions around it in many ways. So further starting structures brought those anions together, or moved one towards the empty site. The most promising new structures, if any, were also relaxed in r²SCAN, and count where it finds them clearly lower. A still lower one isn't ruled out. That near the valence-band top, and at so high a charge, (+3/−2) may not lie in the gap at all, given the error of the correction for the cell's size. That near the conduction-band bottom, and at so high a charge, (+3/−2) may not lie in the gap at all, given the error of the correction for the cell's size.", "At a charge of +3 it has in effect become Si on Ca's site beside a vacancy of Si. No barrier to that change was calculated, so a plain vacancy may persist, with other levels. Only the nearest neighbours are listed, so longer bonds may be left out.", "The remaining notes are on the crystal's structure and ground state.", "In r²SCAN, a gap as narrow as this crystal's is often half the real one, or less."], "on_the_method": {"known_error": "This sort of defect wasn't checked systematically, but donors' levels deeper than 0.1 eV were 0.4 eV from measured ones on average, and anion vacancies' 0.6 eV; formation energies were 0.5 eV off for Schottky and Frenkel pairs, nearly all in halides, and a like calculation of neutral oxygen vacancies was 0.8 eV off."}}, "run_times": {"this_property": ["Our DFT code, r²SCAN single point, 2 runs (12 atoms): 5 s (24 k-points) and 9 s (96 k-points) on 4 vCPUs (AMD EPYC).", "Our DFT code, HSE06 single point with band energies, 3 runs (12 atoms, 32 k-points): from 2.4 min to 3.3 min (both of those: bands at 4 k-points) on 16 vCPUs, summing to 8.3 min.", "Our DFT code, r²SCAN single point with band energies (12 atoms, 48 k-points, bands at 4 k-points): 17 s on 4 vCPUs (Intel Xeon).", "Our DFT code, r²SCAN DFPT permittivity and Born charges with their ground state (12 atoms, 16 k-points): 2.3 min on 16 vCPUs (AMD EPYC).", "Our DFT code, r²SCAN DFPT Γ-point phonons with their ground state (12 atoms, 16 k-points): 9.3 min on 16 vCPUs (Intel Xeon).", "pydefect, finite-size charge corrections, 32 runs: 2 to 6 s each on 4 vCPUs (AMD EPYC), summing to 94 s.", "Its runs, timed or not, include those on the perfect crystal, and any on an element, but not those behind its hull of competing phases."]}}